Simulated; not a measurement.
{"film": "amorphous TiO₂", "guest": "Ru", "charge": "0", "method": "Plane-wave PAW DFT in our DFT code, at Γ, in fixed periodic cells with one added atom of the guest. Many starts were proposed by a learned potential, and r²SCAN found every structure here, with a cutoff of 330 eV, coarse grids and a held total spin. Energies are single points at those structures, with a free spin and the program's search for lower electronic states, in r²SCAN, r²SCAN+rVV10 and PBEsol at 570 eV, and in HSE06 and DD-PBE0 at 510 eV. (The cutoffs are smooth, and the program's warnings quote their upper ends, 10% higher.) Another method may prefer another site, spin or path than r²SCAN's. DD-PBE0 is PBE0 with 1/ε∞ of exact exchange, here 0.18. A full shell with a wide gap was tested for a magnetic state only in r²SCAN. There is no spin–orbit coupling, and no thermal or zero-point term. A cell's highest filled and lowest empty Kohn–Sham levels are given where they lie at the guest, shifted for its images, which can put them outside the gap.", "cells": "The film is modelled by 6 periodic cells, with no surface, which were chosen from 8 for a low energy and a wide gap. First the learned potential PET-MAD-S 1.6 quenched them from the melt at a median rate of about 50 K/ps, with springs to keep hot anions from pairing. r²SCAN, in an earlier build of our DFT code, then aged each by keeping whichever of over 100 local disturbances lowered it, and r²SCAN+rVV10 relaxed it to zero stress. This record uses 3 of them.", "check_against_measurements": "This film and charge haven't been checked. In the method's main check, which it missed, singly charged ions' barriers in SiO₂ and As₂Se₃ were about a quarter too low. Six looser comparisons were from 56% too low to 31% too high, and four disputed or doubtful measurements were missed by factors of 2 to 9.", "known_errors": "Cells' barriers scatter by a median 21% of their mean. A missed chain leaves a barrier too high, and a missed site too low. Searched twice as hard from another seed, 11 barriers under 2.8 eV moved by a mean of 7% (37% at worst). Higher ones are usually too high: 11 moved by a mean of 12% (39% at worst), mostly downwards. The RPA, at r²SCAN's structures, differed from 113 full shells' barriers by a mean of 4%, and VASP's r²SCAN from 14 barriers by 1%. In cells four times as large, 9 barriers at charge +1 moved by a mean of 1.4%, and 3 other saddles weren't found again. Real films have rarer and deeper traps, and other defects, than a few small cells do.", "film_alone": {"atoms_in_a_cell": {"O": 72, "Ti": 36}, "density_g_per_cm3": 3.83, "r²SCAN_permittivity_at_Γ_as_a_median_of_three_cells": {"static": 33.0, "optical": 5.44}, "gap_at_Γ_eV": {"r²SCAN": 3.01, "r²SCAN+rVV10": 3.01, "PBEsol": 2.63, "HSE06": 4.2, "DD-PBE0": 4.3}}, "definitions": "A cell's barrier is the highest top on the lowest chain of hops found that takes the guest from its lowest site to a site at least 10 Å away, and counts from the lowest site. The search, in r²SCAN, pulled the guest from the low sites in many directions, ran elastic bands between some of them, converged the saddles that mattered, and relaxed to both sides of each. The other methods were run only at the first site and r²SCAN's one or two highest tops, so they can miss their own highest. It's that atom's own barrier, with no field and no other defect. The charge is the whole cell's, and the barrier has no correction for its images. The film's strain energy is that of its atoms as they stand, with the guest taken away, over the untouched film. Its lasting change compares the last site with the first, each emptied and relaxed. Two of the film's atoms count as bonded up to 0.33 Å over their covalent radii's sum, unless both are Si, Ge, B or P and they share two or more N, O or C neighbours. A bond is listed as broken or made only if their distance also changes by over 0.5 Å, and a metal's contacts with metals, Si or Ge aren't listed.", "this_charge's_mean_energy_over_the_stablest_at_mid-gap_eV": {"r²SCAN": 2.96, "HSE06": 3.49}, "mean_barrier_eV": {"r²SCAN": 2.0, "r²SCAN+rVV10": 2.0, "PBEsol": 1.96, "HSE06": 2.14, "DD-PBE0": 2.08}, "methods_spread_percent_of_r²SCAN's": 9, "methods_agree_on_the_cells'_order": false, "rates": {"about": "log₁₀ of the rate a second of such a move, from each method's mean barrier, with an assumed prefactor of 10¹³ a second, no field, and the film and the charge unchanged. An error of 0.2 eV is 1.5 powers of ten at 400 °C.", "100 °C": {"r²SCAN": -14.0, "r²SCAN+rVV10": -14.0, "PBEsol": -13.5, "HSE06": -15.9, "DD-PBE0": -15.1, "r²SCAN's_slowest_and_fastest_cells": [-14.8, -12.8]}, "400 °C": {"r²SCAN": -2.0, "r²SCAN+rVV10": -2.0, "PBEsol": -1.7, "HSE06": -3.0, "DD-PBE0": -2.6, "r²SCAN's_slowest_and_fastest_cells": [-2.4, -1.3]}}, "by_cell": {"cell 1": {"search": "437 pulls and 17 bands met 212 sites and 45 converged saddles, in 14,791 force calls, of which the last 3,646 gained little or nothing.", "barrier_eV": {"r²SCAN": 2.02, "r²SCAN+rVV10": 2.02, "PBEsol": 1.99, "HSE06": 2.12, "DD-PBE0": 2.1}, "r²SCAN": {"lowest_site": {"film's_bonds_changed": {"made": {"Ti–O": 1}}, "neighbours_Å": "O 1.99, O 2.04, O 2.08, O 2.08, Ti 2.43, Ti 2.49", "guest's_Bader_charge_e": 0.58, "cell's_moment_μB": 0, "highest_filled_level": {"over_the_film's_valence_edge_eV": 1.81, "share_on_the_guest": 0.68}, "film's_strain_energy_eV": 1.43, "atoms_within_3.6_Å_of_the_guest_xyz": "O 1.59 1.15 -0.34; O 0.51 0.44 1.92; O -0.68 -0.34 -1.93; O -1.45 -1.09 1.02; Ti -2.29 0.68 0.44; Ti 0.79 0.99 -2.15; Ti 2.37 -0.05 1.32; Ti 0.29 -2.01 -2.12; O -1.74 1.39 2.00; O -2.04 2.07 -0.81; Ti -0.99 -0.39 3.00; O 1.77 -0.49 -2.65; O 1.64 -2.66 -0.95; O 2.30 -1.79 1.62; O -1.01 -3.08 -1.04; O -0.33 3.44 0.46; Ti 1.45 3.24 0.00; O 0.67 2.94 -1.94"}, "highest_top": {"distance_from_the_lowest_site_Å": 0.9, "film's_bonds_changed_since_then": {"broken": {"Ti–O": 2}}, "neighbours_Å": "O 1.95, O 2.04, O 2.08, O 2.51, Ti 2.51, Ti 2.56, O 2.67", "guest's_Bader_charge_e": 0.62, "cell's_moment_μB": 0.0, "guest's_Hirshfeld_moment_μB": 0.12, "highest_filled_level": {"over_the_film's_valence_edge_eV": 1.92, "share_on_the_guest": 0.46}, "film's_strain_energy_eV": 1.96, "atoms_within_3.6_Å_of_the_guest_xyz": "O 0.66 1.83 -0.16; O -1.65 -0.60 1.03; O 0.71 -1.87 -0.53; O -1.45 0.15 -2.04; Ti 1.80 0.40 1.70; Ti -0.17 1.62 -1.93; Ti -0.57 -1.53 -1.97; O 0.10 1.10 2.43; O 1.16 0.48 -2.44; Ti -2.66 0.96 0.45; O 1.76 -1.34 1.99; O -1.72 -2.64 -0.86; Ti 1.32 -2.93 0.82; O 3.30 0.64 0.62; O -2.16 1.84 1.93; O -0.32 -3.03 1.58; O -2.33 2.47 -0.75; Ti -1.42 0.26 3.23"}, "hops": [{"top_eV": 2.02, "neighbours_at_the_top_Å": "O 1.95, O 2.04, O 2.08, O 2.51, Ti 2.51, Ti 2.56, O 2.67", "next_site_eV": 0.57, "neighbours_there_Å": "O 2.01, O 2.05, O 2.07, O 2.08, Ti 2.50, Ti 2.53, O 2.67", "guest_moves_Å": 2.2, "film's_largest_move_Å": 0.7, "lesser_sites_passed": 1}, {"top_eV": 1.79, "top_is": "the highest point of a pull or a band, as no saddle converged", "neighbours_at_the_top_Å": "O 1.99, O 2.01, O 2.03, Ti 2.47, O 2.54", "next_site_eV": 0.74, "neighbours_there_Å": "O 2.02, O 2.04, O 2.05, O 2.05, Ti 2.43, Ti 2.47", "guest_moves_Å": 4.4, "film's_largest_move_Å": 0.4, "lesser_sites_passed": 4}, {"top_eV": 1.7, "neighbours_at_the_top_Å": "O 2.03, O 2.04, O 2.15, O 2.19, O 2.36, Ti 2.97", "next_site_eV": 0.29, "neighbours_there_Å": "O 1.99, O 2.09, O 2.12, O 2.13, Ti 2.25", "guest_moves_Å": 2.5, "film's_largest_move_Å": 1.1, "lesser_sites_passed": 1}, {"top_eV": 1.59, "neighbours_at_the_top_Å": "O 1.99, O 2.00, O 2.05, O 2.41", "next_site_eV": 0.97, "neighbours_there_Å": "O 1.98, O 2.03, O 2.04, O 2.16, Ti 2.45, Ti 2.61, O 2.70", "guest_moves_Å": 1.6, "film's_largest_move_Å": 1.0, "lesser_sites_passed": 2}, {"top_eV": 1.7, "neighbours_at_the_top_Å": "O 1.99, O 2.00, O 2.23, O 2.40, Ti 2.41, O 2.61, O 2.62", "next_site_eV": 0.86, "neighbours_there_Å": "O 2.02, O 2.04, O 2.07, O 2.07, Ti 2.43, Ti 2.44, O 2.55", "guest_moves_Å": 1.1, "film's_largest_move_Å": 0.5}, {"top_eV": 1.48, "top_is": "a site with next to no barrier beside it", "neighbours_at_the_top_Å": "O 2.04, O 2.05, O 2.06, O 2.11, Ti 2.25, O 2.46, Ti 2.47", "next_site_eV": 1.48, "neighbours_there_Å": "O 2.04, O 2.05, O 2.06, O 2.11, Ti 2.25, O 2.46, Ti 2.47", "guest_moves_Å": 1.0, "film's_largest_move_Å": 0.8}], "film's_bonds_changed_at_the_end": {"broken": {"Ti–O": 3}, "made": {"Ti–O": 1}}, "lasting_change_in_the_film_eV": 0.0}}, "cell 2": {"search": "252 pulls and 16 bands met 139 sites and 30 converged saddles, in 8,732 force calls, of which the last 4,121 gained little or nothing.", "barrier_eV": {"r²SCAN": 1.91, "r²SCAN+rVV10": 1.91, "PBEsol": 2.07, "HSE06": 1.99, "DD-PBE0": 1.96}, "r²SCAN": {"lowest_site": {"film's_bonds_changed": "none", "neighbours_Å": "O 1.97, O 2.03, O 2.05, O 2.05", "guest's_Bader_charge_e": 0.66, "cell's_moment_μB": 0, "highest_filled_level": {"over_the_film's_valence_edge_eV": 1.92, "share_on_the_guest": 0.64}, "film's_strain_energy_eV": 1.04, "atoms_within_3.6_Å_of_the_guest_xyz": "O 0.00 -1.87 0.63; O -0.27 1.99 -0.33; O 2.03 -0.09 -0.23; O -2.04 -0.23 0.02; Ti -1.94 1.36 1.00; Ti 1.71 1.91 -0.57; Ti 0.31 -1.18 2.42; Ti -1.70 -2.15 -0.26; O -1.42 0.02 2.60; O 1.48 1.06 -2.35; O 1.74 2.34 1.34; O 0.90 0.60 3.18; Ti 2.52 -0.55 -2.16; O 2.19 -1.11 2.34; O -1.73 -2.42 -1.99"}, "highest_top": {"distance_from_the_lowest_site_Å": 10.0, "film's_bonds_changed_since_then": "none", "neighbours_Å": "O 2.04, O 2.07, O 2.18, Ti 2.32, O 2.52, O 2.69", "guest's_Bader_charge_e": 0.68, "cell's_moment_μB": 0, "highest_filled_level": {"over_the_film's_valence_edge_eV": 2.45, "share_on_the_guest": 0.61}, "film's_strain_energy_eV": 1.25, "atoms_within_3.6_Å_of_the_guest_xyz": "O -0.37 0.14 -2.00; O 1.63 -1.13 -0.58; O 0.08 -0.38 2.15; Ti -1.63 -1.03 1.30; O -2.05 -1.38 -0.49; Ti 2.52 0.58 -0.47; O -2.11 0.90 1.41; O 1.54 2.28 -0.74; Ti 0.95 -1.36 -2.40; O 2.33 1.17 1.35; Ti 0.35 1.92 -2.34; O -0.18 2.96 1.27; O 2.08 0.48 -2.52; Ti -2.24 -1.32 -2.25; O -0.74 3.07 -1.54; O 0.51 -3.11 -1.58"}, "hops": [{"top_eV": 1.56, "top_is": "the highest point of a pull or a band, as no saddle converged", "neighbours_at_the_top_Å": "O 1.98, O 2.12, O 2.17, Ti 2.21, O 2.28, O 2.42", "next_site_eV": 0.15, "neighbours_there_Å": "O 2.00, O 2.01, O 2.04, O 2.16, Ti 2.44, Ti 2.49, O 2.52, O 2.55, Ti 2.57", "guest_moves_Å": 1.4, "film's_largest_move_Å": 0.7}, {"top_eV": 1.79, "neighbours_at_the_top_Å": "O 1.98, O 2.00, O 2.09, O 2.27, O 2.46, Ti 2.55", "next_site_eV": 0.24, "neighbours_there_Å": "O 2.03, O 2.06, O 2.08, O 2.17, O 2.63", "guest_moves_Å": 3.4, "film's_largest_move_Å": 0.9, "lesser_sites_passed": 7}, {"top_eV": 1.63, "neighbours_at_the_top_Å": "O 2.04, O 2.05, O 2.13, Ti 2.40, O 2.69", "next_site_eV": 0.86, "neighbours_there_Å": "O 2.02, O 2.04, O 2.19, O 2.25, Ti 2.57, O 2.58", "guest_moves_Å": 1.2, "film's_largest_move_Å": 1.7}, {"top_eV": 1.62, "neighbours_at_the_top_Å": "O 2.00, O 2.01, O 2.34, O 2.34, Ti 2.43, O 2.44", "next_site_eV": 0.46, "neighbours_there_Å": "O 2.01, O 2.07, O 2.12, O 2.14, O 2.15, O 2.25", "guest_moves_Å": 2.8, "film's_largest_move_Å": 1.0, "lesser_sites_passed": 1}, {"top_eV": 1.68, "neighbours_at_the_top_Å": "O 1.96, O 1.97, O 2.02, O 2.36", "next_site_eV": 1.07, "neighbours_there_Å": "O 2.01, O 2.04, O 2.08, O 2.19, O 2.34, Ti 2.48", "guest_moves_Å": 2.9, "film's_largest_move_Å": 0.7, "lesser_sites_passed": 2}, {"top_eV": 1.91, "neighbours_at_the_top_Å": "O 2.04, O 2.07, O 2.18, Ti 2.32, O 2.52, O 2.69", "next_site_eV": 1.68, "neighbours_there_Å": "O 2.06, O 2.11, O 2.11, Ti 2.11, O 2.23", "guest_moves_Å": 1.6, "film's_largest_move_Å": 1.0}], "film's_bonds_changed_at_the_end": {"broken": {"Ti–O": 1}, "made": {"Ti–O": 1}}, "lasting_change_in_the_film_eV": 0.0}}, "cell 3": {"search": "11 paths that a learned potential proposed, 414 pulls and 26 bands met 280 sites and 78 converged saddles, in 17,858 force calls, of which the last 3,868 gained little or nothing.", "barrier_eV": {"r²SCAN": 2.06, "r²SCAN+rVV10": 2.06, "PBEsol": 1.82, "HSE06": 2.3, "DD-PBE0": 2.19}, "r²SCAN": {"lowest_site": {"film's_bonds_changed": "none", "neighbours_Å": "O 2.02, O 2.03, O 2.04, O 2.09, O 2.49, Ti 2.51", "guest's_Bader_charge_e": 0.75, "cell's_moment_μB": 0, "highest_filled_level": {"over_the_film's_valence_edge_eV": 2.12, "share_on_the_guest": 0.7}, "film's_strain_energy_eV": 1.4, "atoms_within_3.6_Å_of_the_guest_xyz": "O -1.36 -1.50 0.12; O 1.21 1.46 -0.73; O -1.69 1.07 -0.38; O 1.56 -1.22 0.68; O 0.40 0.19 2.45; Ti -2.02 -0.54 -1.40; Ti 2.67 0.29 -0.11; Ti 0.57 0.65 -2.55; O 2.07 -0.58 -2.05; O -1.05 -0.31 -2.96; Ti 0.73 -1.61 2.69; Ti -2.61 -1.37 1.48; O -0.37 2.38 -2.41; O 2.79 1.16 1.63; O -0.83 -2.55 2.27; O -2.86 0.55 1.98; Ti 0.73 3.29 -1.05"}, "highest_top": {"distance_from_the_lowest_site_Å": 7.0, "film's_bonds_changed_since_then": {"made": {"Ti–O": 1}}, "neighbours_Å": "O 2.01, O 2.04, O 2.04, O 2.06, Ti 2.33, O 2.42", "guest's_Bader_charge_e": 0.79, "cell's_moment_μB": 0, "highest_filled_level": {"over_the_film's_valence_edge_eV": 2.33, "share_on_the_guest": 0.54}, "film's_strain_energy_eV": 1.73, "atoms_within_3.6_Å_of_the_guest_xyz": "O -1.62 0.58 -1.04; O -0.91 0.42 1.78; O 0.82 -0.42 -1.82; O 1.96 0.51 0.38; Ti 0.80 1.49 1.59; O -1.08 -2.02 0.78; Ti -2.17 -1.31 -0.72; O -0.03 2.85 0.59; O 1.96 -2.26 0.80; Ti -0.92 0.63 -2.90; Ti 2.53 0.63 -1.76; Ti -1.77 2.63 -0.56; Ti -0.88 -1.20 2.90; Ti 0.40 -3.14 0.78; O -1.57 -1.13 -2.73; O -2.70 1.93 0.93"}, "hops": [{"top_eV": 1.45, "neighbours_at_the_top_Å": "O 2.00, O 2.00, O 2.04, O 2.19, Ti 2.47, O 2.72", "next_site_eV": 0.56, "neighbours_there_Å": "O 2.00, O 2.10, O 2.16, O 2.17, O 2.36, Ti 2.65", "guest_moves_Å": 2.0, "film's_largest_move_Å": 0.3, "lesser_sites_passed": 1}, {"top_eV": 1.5, "neighbours_at_the_top_Å": "O 1.97, O 1.98, O 2.07, Ti 2.50, O 2.60", "next_site_eV": 0.61, "neighbours_there_Å": "O 1.98, O 1.99, O 2.02, O 2.04, Ti 2.43, Ti 2.60, Ti 2.96", "guest_moves_Å": 1.9, "film's_largest_move_Å": 1.2, "lesser_sites_passed": 3}, {"top_eV": 1.75, "neighbours_at_the_top_Å": "O 1.96, O 1.99, O 2.04, O 2.35", "next_site_eV": 1.04, "neighbours_there_Å": "O 2.00, O 2.02, O 2.04, O 2.08, Ti 2.46", "guest_moves_Å": 1.2, "film's_largest_move_Å": 0.8, "lesser_sites_passed": 1}, {"top_eV": 1.85, "neighbours_at_the_top_Å": "O 2.05, O 2.08, O 2.10, O 2.11, O 2.22, Ti 2.50, Ti 2.59", "next_site_eV": 0.73, "neighbours_there_Å": "O 2.00, O 2.06, O 2.10, O 2.17, O 2.28, Ti 2.46", "guest_moves_Å": 3.3, "film's_largest_move_Å": 0.9, "lesser_sites_passed": 3}, {"top_eV": 2.06, "top_is": "the highest point of a pull or a band, as no saddle converged", "neighbours_at_the_top_Å": "O 2.01, O 2.04, O 2.04, O 2.06, Ti 2.33, O 2.42", "next_site_eV": 0.79, "neighbours_there_Å": "O 2.03, O 2.04, O 2.04, O 2.06, O 2.26, Ti 2.44, Ti 2.50", "guest_moves_Å": 2.2, "film's_largest_move_Å": 1.0, "lesser_sites_passed": 3}, {"top_eV": 1.64, "neighbours_at_the_top_Å": "O 1.96, O 2.03, O 2.32, Ti 2.42, O 2.46, O 2.62", "next_site_eV": 0.88, "neighbours_there_Å": "O 1.98, O 2.02, O 2.13, O 2.27, O 2.37, Ti 2.48", "guest_moves_Å": 3.3, "film's_largest_move_Å": 1.1, "lesser_sites_passed": 7}], "film's_bonds_changed_at_the_end": {"broken": {"Ti–O": 1}}, "lasting_change_in_the_film_eV": 0.0}}}, "doubts": ["Some of these results are doubtful; see the notes after them."], "notes_on_the_results": {"doubts": ["The highest top in cell 3 is the highest point of a pull or a band, as no saddle converged, so it's rough, and more often too high than too low."]}, "run_times": ["further relaxations at one charge, in r²SCAN at the searches' cutoff, in our DFT code, 3 runs (109 atoms): 96 to 110 s each on one H200.", "a stretch of the search for hops, in r²SCAN at the searches' cutoff, in our DFT code, 4 runs (109 atoms): 446 to 1,437 s each on one H200.", "bands that could complete a lower chain, in r²SCAN at the searches' cutoff, in our DFT code, 4 runs (109 atoms): 63 to 86 s each on one H100.", "a stretch of the search for hops, in r²SCAN at the searches' cutoff, in our DFT code, 2 runs (109 atoms): 427 to 475 s each on one H100.", "single points in r²SCAN, with the search for lower states, in our DFT code, 10 runs (108 to 109 atoms): 79 to 2,208 s each on 8 vCPUs (AMD EPYC, AMD EPYC 9755, Intel Xeon, Intel Xeon 6975P-C, Intel Xeon Platinum 8488C).", "single points in r²SCAN, then r²SCAN+rVV10, then PBEsol, with the search for lower states, in our DFT code, 7 runs (109 atoms): 440 to 718 s each on 8 vCPUs (AMD EPYC, AMD EPYC 9755, Intel Xeon).", "single points in HSE06, then DD-PBE0, with the search for lower states, in our DFT code, 6 runs (109 atoms): 40 to 59 s each on one H200.", "single points in HSE06, then DD-PBE0, with the search for lower states, in our DFT code (109 atoms): 64 s on one H100.", "relaxations of the film with the guest taken out, in r²SCAN at the searches' cutoff, in our DFT code, 3 runs (108 atoms): 163 to 278 s each on 4 vCPUs (AMD EPYC, AMD EPYC 9755).", "searches for saddles and their ends with a learned potential, and not DFT, 2 runs (109 atoms): 819 to 835 s each on one shared H100.", "saddles from proposed paths, in r²SCAN at the searches' cutoff, in our DFT code (109 atoms): 245 s on one H200."]}